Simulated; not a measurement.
{"material": "P-62m Pd₂Si(11-21) on Cmcm ZrSi₂(010)", "family": "joints between two conductors", "design": {"substrate": "ZrSi2", "film": "Pd2Si", "fit": 1}, "method": "One abrupt interface between two stoichiometric slabs in vacuum, at 0 K, with the film strained to the substrate. Indices are on the axes of each space group's standard setting. Each crystal was relaxed beforehand in r²SCAN+rVV10 in VASP. The learned potential PET-MAD ranked its faces and endings, and with D3 chose the arrangement, and but for magnetic metals and some other magnets set the film's thinning and inner displacements and each slab's far face, which DFT holds as they are. r²SCAN+rVV10 in our DFT code (PAW, 480 eV, dipole correction) relaxed up to 6 Å on each side of the interface, and the same atoms of each slab alone, for up to three pairs of endings. The values are those of the pair with the highest work of separation less the cost of its two cuts, which is the potential's less what the bare slabs gain in DFT.", "check_against_measurements": {"summary": "The works were compared with published values for 30 pairs. The 6 pairs of solid elements, whose values rest on estimated surface energies, were 0.27 J/m² off (root mean square), but the 24 of a metal on a carbide, nitride or boride, mostly measured as liquid drops and then raised by 28% (the median by which the solid metals' calculated surface energies exceed their liquids' measured surface tensions), were 1.3 J/m² too high on average, and their differences hardly beat predicting none (1.15 against 1.26 J/m²). The work functions of 41 faces, nearly all of elements, were 0.31 eV off, and 0.11 eV too low on average. Works between other compounds, and the distance, are unchecked. About a fifth of the library was added after this comparison: most of its magnets, ordered alloys and semimetals, every crystal of over 24 atoms, and those with Pr, Nd or a noble gas.", "properties": {"work of separation": {"bar": "missed, with an error in a change of 1.18 J/m², against a bar of 0.45 and 1.44 for predicting no change", "least_change_taken_as_resolved": "1.45 J/m²"}, "contact potential": {"bar": "missed, with an error in a change of 0.41 eV, against a bar of 0.30 and 0.82 for predicting no change", "least_change_taken_as_resolved": "0.45 eV"}}}, "warnings": ["Nothing tests how far the two crystals would react in time, or whether this interface could be grown. Other faces, endings or oxygen contents can give very different values."], "caution": "Some of these results are doubtful; see the notes after them.", "substrate": {"formula": "ZrSi2", "space_group": "Cmcm", "lattice_lengths_A": [3.682, 14.811, 3.664], "face": "(010)", "cells_in_the_ending": 1, "outer_planes_before_relaxing": "Zr, Si at 0.8 Å, Si at 2.3 Å", "on_the_relaxed_bare_face": "each element's outermost atom lies at a depth of 0.0 Å for Si and 1.0 Å for Zr", "bare_work_function_eV": 4.14}, "film": {"formula": "Pd2Si", "space_group": "P-62m", "lattice_lengths_A": [6.466, 6.466, 3.492], "face": "(11-21)", "cells_in_the_ending": 1, "outer_planes_before_relaxing": "Pd₂Si₂, Pd₃ at 0.6 Å, PdSi at 1.2 Å, Pd₂Si₂ at 2.5 Å", "on_the_relaxed_bare_face": "each element's outermost atom lies at a depth of 0.0 Å for Pd and 0.0 Å for Si", "note": "The lattice lengths are the unstrained crystal's, and the bare levels the strained film's.", "bare_work_function_eV": 5.08}, "fit": "3 cells of Pd₂Si(11-21) on 12 of ZrSi₂(010), with [2-1-1-3] along [100], in 161.9 Å² and 279 atoms; the film is strained by +1.1% and +0.1% in the plane and −0.4% along its normal", "values": {"work_of_separation_J_per_m2": 2.9, "shortest_distance_across_A": 2.42, "contact_potential_eV": 0.94}, "standard_errors": {"work_of_separation_J_per_m2": 0.08, "contact_potential_eV": 0.05, "shortest_distance_across_A": 0.04}, "definitions": {"work_of_separation_J_per_m2": "The energy to part the interface into two relaxed slabs, with the film still strained.", "shortest_distance_across_A": "The shortest distance between an atom of the substrate and one of the film.", "contact_potential_eV": "The film's work function less the substrate's, on the bare faces that join.", "standard_errors": "Rough allowances for tied endings, a field in a slab, charge in r²SCAN's bands or a semimetal's gap on the k-mesh. They aren't statistical, and leave out the method's own error."}, "search": ["the learned potential PET-MAD, with D3's dispersion, relaxed 30 placings of 3 pairs of endings, and has a work of separation of 3.13 J/m² for this one", "ZrSi₂ ends, before relaxing and in one cell of its face, in Zr, Si at 0.8 Å, Si at 2.3 Å", "Pd₂Si ends, before relaxing and in one cell of its face, in Pd₂Si₂, Pd₃ at 0.6 Å, PdSi at 1.2 Å, Pd₂Si₂ at 2.5 Å"], "other_endings": ["in the same DFT with ZrSi₂ ending in Si, Zr at 0.8 Å, Si₂ at 2.9 Å, which ranks 0.08 J/m² behind: contact potential +0.83 eV and work of separation 2.74 J/m², with a bare work function of 4.25 eV for ZrSi₂ and Si–Si nearest across (its joined cell's furthest atom, of Pd, moved 1.14 Å)", "in the same DFT with ZrSi₂ ending in Si₂, Zr at 2.1 Å, Si at 2.9 Å, which ranks 0.15 J/m² behind: contact potential −0.35 eV and work of separation 2.79 J/m², with a bare work function of 5.42 eV for ZrSi₂ and Si–Si nearest across (its joined cell's furthest atom, of Si, moved 0.71 Å)", "another pair of endings ties with the first, in this ranking or in the potential's alone, so its values could have come first"], "bonding": "shortest distance across 2.42 Å (Pd–Si, the film's atom first); contacts within 1.17 times their covalent radii and 0.7 Å of both atoms' shortest: Pd–Si 3.1 per nm² at 2.42–2.81 Å, Si–Si 0.6 per nm² at 2.55 Å, Si–Zr 9.3 per nm² at 2.61–3.27 Å, Pd–Zr 14.2 per nm² at 2.71–3.42 Å", "structure": {"cell_A": [[0.0, 7.364, 0.0], [-21.982, -3.682, 0.0], [0.0, 0.0, 38.4]], "symbols": "Si Si Zr Si Si Zr Si Si Zr Si Si Zr Si Si Zr Si Si Zr Si Si Zr Si Si Zr Si Si Zr Si Si Zr Si Si Zr Si Si Zr Si Si Zr Si Si Zr Si Si Zr Si Si Zr Si Si Zr Si Si Zr Si Si Zr Si Si Zr Si Si Zr Si Si Zr Si Si Zr Si Si Zr Si Si Zr Si Si Zr Si Si Zr Si Si Zr Si Si Zr Si Si Zr Si Si Zr Si Si Zr Si Si Zr Si Si Zr Si Si Zr Si Si Zr Si Si Zr Si Si Zr Si Si Zr Si Si Zr Si Si Zr Si Si Zr Si Si Zr Si Si Zr Si Si Zr Si Si Zr Si Si Zr Si Si Zr Si Pd Pd Pd Pd Pd Pd Si Si Si Pd Pd Pd Pd Pd Pd Si Si Si Pd Pd Pd Pd Pd Pd Si Si Si Pd Pd Pd Pd Pd Pd Si Si Si Pd Pd Pd Pd Pd Pd Si Si Si Pd Pd Pd Pd Pd Pd Si Si Si Pd Pd Pd Pd Pd Pd Si Si Si Pd Pd Pd Pd Pd Pd Si Si Si Pd Pd Pd Pd Pd Pd Si Si Si Pd Pd Pd Pd Pd Pd Si Si Si Pd Pd Pd Pd Pd Pd Si Si Si Pd Pd Pd Pd Pd Pd Si Si Si Pd Pd Pd Pd Pd Pd Si Si Si Pd Pd Pd Pd Pd Pd Si Si Si Pd Pd Pd Pd Pd Pd Si Si", "substrate_atoms": 144, "positions_from_the_learned_potential_A": [[-17.41, 1.84, 6.73], [-15.57, 0.0, 6.73], [-15.57, 1.84, 8.9], [-17.4, -0.0, 9.65], [-15.57, 3.68, 11.2], [-17.4, 1.84, 12.0], [-17.4, 3.68, 14.14], [-15.57, 1.84, 14.14], [-15.56, -0.0, 16.26], [-17.39, 1.82, 17.07], [-15.58, 1.84, 18.67], [-17.45, 3.66, 19.24], [-17.41, -1.85, 6.73], [-15.57, 3.68, 6.73], [-15.57, -1.84, 8.9], [-17.4, 3.68, 9.65], [-15.57, -0.0, 11.2], [-17.4, -1.84, 12.0], [-17.4, -0.0, 14.14], [-15.57, -1.84, 14.14], [-15.56, 3.68, 16.27], [-17.37, -1.84, 17.07], [-15.59, -1.87, 18.68], [-17.41, -0.03, 19.33], [-13.74, 1.84, 6.73], [-11.9, 0.0, 6.73], [-11.91, 1.84, 8.9], [-13.74, -0.0, 9.65], [-11.91, 3.68, 11.2], [-13.74, 1.84, 12.0], [-13.74, 3.68, 14.14], [-11.91, 1.84, 14.14], [-11.91, 0.01, 16.27], [-13.76, 1.85, 17.08], [-11.93, 1.83, 18.55], [-13.72, 3.7, 19.28], [-13.74, -1.85, 6.73], [-11.9, 3.68, 6.73], [-11.91, -1.84, 8.9], [-13.74, 3.68, 9.65], [-11.91, -0.0, 11.2], [-13.74, -1.84, 12.0], [-13.74, -0.0, 14.14], [-11.91, -1.84, 14.14], [-11.91, 3.69, 16.27], [-13.75, -1.84, 17.1], [-11.9, -1.81, 18.63], [-13.77, -0.03, 19.28], [-10.08, 1.84, 6.73], [-8.24, 0.0, 6.73], [-8.24, 1.84, 8.9], [-10.08, -0.0, 9.65], [-8.24, 3.68, 11.2], [-10.07, 1.84, 12.0], [-10.07, 3.68, 14.14], [-8.24, 1.84, 14.14], [-8.25, 0.01, 16.27], [-10.06, 1.85, 17.1], [-8.24, 1.88, 18.72], [-10.1, 3.71, 19.25], [-10.08, 5.52, 6.73], [-8.24, 3.68, 6.73], [-8.24, 5.52, 8.9], [-10.08, 3.68, 9.65], [-8.24, -0.0, 11.2], [-10.07, 5.52, 12.0], [-10.07, -0.0, 14.14], [-8.24, 5.52, 14.14], [-8.25, 3.7, 16.26], [-10.07, 5.56, 17.1], [-8.27, 5.55, 18.65], [-10.09, 0.05, 19.33], [-6.42, 1.84, 6.73], [-4.58, 0.0, 6.73], [-4.58, 1.84, 8.9], [-6.41, -0.0, 9.65], [-4.58, 3.68, 11.2], [-6.41, 1.84, 12.0], [-6.41, 3.68, 14.14], [-4.58, 1.84, 14.14], [-4.56, 0.04, 16.28], [-6.42, 1.88, 17.12], [-4.56, 1.83, 18.65], [-6.39, 3.76, 19.33], [-6.42, 5.52, 6.73], [-4.58, 3.68, 6.73], [-4.58, 5.52, 8.9], [-6.41, 3.68, 9.65], [-4.58, -0.0, 11.2], [-6.41, 5.52, 12.0], [-6.41, -0.0, 14.14], [-4.58, 5.52, 14.14], [-4.56, 3.64, 16.29], [-6.42, 5.51, 17.05], [-4.55, 5.54, 18.57], [-6.41, -0.0, 19.15], [-2.75, 1.84, 6.73], [-0.91, 0.0, 6.73], [-0.92, 1.84, 8.9], [-2.75, -0.0, 9.65], [-0.92, 3.68, 11.2], [-2.75, 1.84, 12.0], [-2.75, 3.68, 14.14], [-0.92, 1.84, 14.14], [-0.92, -0.03, 16.26], [-2.6, 1.81, 17.33], [-0.85, 1.83, 19.95], [-2.76, 3.7, 19.32], [-2.75, 5.52, 6.73], [-0.91, 3.68, 6.73], [-0.92, 5.52, 8.9], [-2.75, 3.68, 9.65], [-0.92, -0.0, 11.2], [-2.75, 5.52, 12.0], [-2.75, -0.0, 14.14], [-0.92, 5.52, 14.14], [-0.93, 3.7, 16.26], [-2.75, 5.53, 17.04], [-0.91, 5.5, 18.57], [-2.7, -0.06, 19.43], [-21.07, -1.85, 6.73], [-19.23, 3.68, 6.73], [-19.24, -1.84, 8.9], [-21.07, 3.68, 9.65], [-19.23, -0.0, 11.2], [-21.07, -1.84, 12.0], [-21.07, -0.0, 14.14], [-19.23, -1.84, 14.14], [-19.24, 3.7, 16.26], [-21.22, -1.84, 17.22], [-19.24, -1.85, 18.49], [-21.03, -0.01, 19.25], [-21.07, 1.84, 6.73], [-19.23, 0.0, 6.73], [-19.24, 1.84, 8.9], [-21.07, -0.0, 9.65], [-19.23, 3.68, 11.2], [-21.07, 1.84, 12.0], [-21.07, 3.68, 14.14], [-19.23, 1.84, 14.14], [-19.24, -0.04, 16.26], [-21.05, 1.83, 17.03], [-19.22, 1.81, 18.59], [-21.02, 3.66, 19.25], [-10.74, 0.24, 31.65], [-12.54, -1.27, 31.67], [-14.64, 4.35, 31.17], [-10.26, 2.56, 31.23], [-15.69, 1.56, 31.22], [-17.34, -0.74, 30.67], [-12.82, 1.34, 30.67], [-14.64, -0.53, 30.74], [-12.17, 3.92, 30.74], [-15.95, 3.26, 29.49], [-10.49, 0.47, 29.27], [-12.66, -1.31, 28.9], [-15.49, -1.75, 28.83], [-13.54, 3.33, 28.83], [-15.16, 1.01, 28.49], [-10.74, 3.2, 28.5], [-12.51, 1.24, 28.2], [-10.07, -1.64, 28.2], [-13.99, 4.92, 27.06], [-15.88, 3.33, 27.02], [-10.69, 0.32, 26.56], [-13.53, -0.11, 26.51], [-11.6, 4.98, 26.51], [-13.19, 2.69, 26.05], [-16.12, -1.34, 26.13], [-10.59, 2.84, 25.88], [-15.57, 1.19, 26.06], [-12.0, -0.7, 24.64], [-13.91, -2.21, 24.62], [-15.96, 3.25, 24.14], [-11.43, 1.57, 23.95], [-16.97, 0.56, 24.19], [-11.29, 4.37, 23.83], [-14.12, 0.76, 24.04], [-16.02, -1.6, 23.65], [-13.43, 3.07, 23.47], [-9.79, 0.73, 22.19], [-11.54, -0.87, 21.92], [-14.03, -2.25, 21.79], [-16.85, -2.77, 21.71], [-14.78, 2.39, 21.58], [-16.05, -0.03, 21.7], [-11.98, 1.76, 21.0], [-13.68, 0.16, 21.88], [-11.82, 4.17, 21.43], [-18.07, 1.46, 31.65], [-19.87, -0.04, 31.67], [-21.97, -1.79, 31.17], [-17.59, 3.79, 31.23], [-1.04, 6.47, 31.22], [-2.68, 4.17, 30.67], [-20.15, 2.57, 30.67], [-21.96, 0.7, 30.74], [-19.5, -2.21, 30.74], [-1.3, 0.81, 29.49], [-17.82, 1.7, 29.27], [-19.99, -0.08, 28.9], [-0.84, 3.16, 28.83], [-20.86, -2.81, 28.83], [-0.51, 5.92, 28.49], [-18.07, -2.94, 28.5], [-19.84, 2.47, 28.2], [-17.4, -0.41, 28.2], [-21.32, -1.22, 27.06], [-1.23, 0.88, 27.02], [-18.02, 1.55, 26.56], [-20.86, 1.12, 26.51], [-18.93, -1.16, 26.51], [-20.56, 3.89, 26.11], [-1.46, 3.55, 26.12], [-17.91, 4.1, 25.93], [-0.82, 6.12, 25.97], [-19.34, 0.44, 24.63], [-21.22, -1.1, 24.66], [-1.38, 0.76, 24.25], [-18.78, 2.76, 24.17], [-2.27, 5.39, 24.19], [-18.6, -1.78, 23.75], [-21.38, 1.66, 23.78], [-1.3, 3.25, 23.59], [-20.76, -3.2, 23.61], [-17.19, 2.2, 22.19], [-18.99, 0.53, 22.0], [-21.36, -1.07, 21.88], [-2.38, 2.0, 21.82], [-0.28, -0.02, 21.8], [-1.41, 4.74, 21.57], [-19.36, 3.38, 21.62], [-21.04, 1.63, 21.36], [-19.05, -1.7, 20.97], [-3.42, 6.37, 31.65], [-5.21, 4.87, 31.67], [-7.31, 3.12, 31.17], [-2.93, 1.33, 31.23], [-8.36, 0.33, 31.22], [-10.01, 5.39, 30.67], [-5.5, 0.12, 30.67], [-7.31, 5.61, 30.74], [-4.85, 2.7, 30.74], [-8.62, 2.04, 29.49], [-3.16, 6.61, 29.27], [-5.33, 4.83, 28.9], [-8.16, 4.39, 28.83], [-6.21, 2.1, 28.83], [-7.83, -0.22, 28.49], [-3.42, 1.97, 28.5], [-5.19, 0.01, 28.2], [-2.74, 4.5, 28.2], [-6.66, 3.69, 27.06], [-8.55, 2.11, 27.02], [-3.36, 6.46, 26.56], [-6.21, 6.03, 26.51], [-4.27, 3.75, 26.51], [-5.9, 1.42, 26.1], [-8.8, 4.8, 26.12], [-3.27, 1.62, 25.95], [-8.16, -0.03, 25.95], [-4.68, 5.31, 24.64], [-6.57, 3.77, 24.71], [-8.55, 1.83, 24.2], [-4.17, 0.26, 24.17], [-9.59, -0.77, 24.1], [-3.94, 3.03, 23.86], [-6.74, -0.88, 23.78], [-8.65, 4.43, 23.62], [-6.11, 1.63, 23.53], [-2.59, 6.93, 22.33], [-4.26, 5.14, 22.05], [-6.8, 3.64, 22.01], [-9.65, 3.08, 21.92], [-7.54, 0.95, 21.6], [-8.8, 5.72, 21.27], [-4.78, 0.46, 21.51], [-6.43, 5.98, 21.43], [-4.58, 2.83, 21.32]], "relaxed_positions_A": [[-17.41, 1.84, 6.73], [-15.57, 0.0, 6.73], [-15.57, 1.84, 8.9], [-17.4, -0.0, 9.65], [-15.57, 3.68, 11.2], [-17.4, 1.84, 12.0], [-17.4, 3.68, 14.14], [-15.57, 1.84, 14.14], [-15.56, -0.0, 16.28], [-17.39, 1.83, 17.05], [-15.58, 1.83, 18.67], [-17.44, 3.63, 19.33], [-17.41, -1.85, 6.73], [-15.57, 3.68, 6.73], [-15.57, -1.84, 8.9], [-17.4, 3.68, 9.65], [-15.57, 0.0, 11.2], [-17.4, -1.84, 12.0], [-17.4, 0.0, 14.14], [-15.57, -1.84, 14.14], [-15.56, 3.67, 16.28], [-17.35, -1.85, 17.13], [-15.59, -1.87, 18.83], [-17.44, -0.02, 19.39], [-13.74, 1.84, 6.73], [-11.9, 0.0, 6.73], [-11.91, 1.84, 8.9], [-13.74, -0.0, 9.65], [-11.91, 3.68, 11.2], [-13.74, 1.84, 12.0], [-13.74, 3.68, 14.14], [-11.91, 1.84, 14.14], [-11.91, 0.01, 16.28], [-13.74, 1.83, 17.09], [-11.92, 1.83, 18.61], [-13.71, 3.69, 19.3], [-13.74, -1.85, 6.73], [-11.9, 3.68, 6.73], [-11.91, -1.84, 8.9], [-13.74, 3.68, 9.65], [-11.91, 0.0, 11.2], [-13.74, -1.84, 12.0], [-13.74, 0.0, 14.14], [-11.91, -1.84, 14.14], [-11.9, 3.69, 16.28], [-13.76, -1.84, 17.15], [-11.89, -1.81, 18.68], [-13.77, -0.04, 19.33], [-10.08, 1.84, 6.73], [-8.24, 0.0, 6.73], [-8.24, 1.84, 8.9], [-10.08, -0.0, 9.65], [-8.24, 3.68, 11.2], [-10.07, 1.84, 12.0], [-10.07, 3.68, 14.14], [-8.24, 1.84, 14.14], [-8.25, 0.01, 16.27], [-10.06, 1.85, 17.12], [-8.22, 1.87, 18.73], [-10.09, 3.7, 19.32], [-10.08, 5.52, 6.73], [-8.24, 3.68, 6.73], [-8.24, 5.52, 8.9], [-10.08, 3.68, 9.65], [-8.24, 0.0, 11.2], [-10.07, 5.52, 12.0], [-10.07, 0.0, 14.14], [-8.24, 5.52, 14.14], [-8.25, 3.7, 16.27], [-10.07, 5.54, 17.13], [-8.26, 5.54, 18.71], [-10.08, 0.05, 19.37], [-6.42, 1.84, 6.73], [-4.58, 0.0, 6.73], [-4.58, 1.84, 8.9], [-6.41, -0.0, 9.65], [-4.58, 3.68, 11.2], [-6.41, 1.84, 12.0], [-6.41, 3.68, 14.14], [-4.58, 1.84, 14.14], [-4.55, 0.03, 16.28], [-6.42, 1.86, 17.1], [-4.56, 1.82, 18.64], [-6.37, 3.75, 19.38], [-6.42, 5.52, 6.73], [-4.58, 3.68, 6.73], [-4.58, 5.52, 8.9], [-6.41, 3.68, 9.65], [-4.58, 0.0, 11.2], [-6.41, 5.52, 12.0], [-6.41, 0.0, 14.14], [-4.58, 5.52, 14.14], [-4.56, 3.65, 16.28], [-6.41, 5.51, 17.05], [-4.55, 5.52, 18.6], [-6.38, -0.02, 19.16], [-2.75, 1.84, 6.73], [-0.91, 0.0, 6.73], [-0.92, 1.84, 8.9], [-2.75, -0.0, 9.65], [-0.92, 3.68, 11.2], [-2.75, 1.84, 12.0], [-2.75, 3.68, 14.14], [-0.92, 1.84, 14.14], [-0.92, -0.03, 16.26], [-2.59, 1.81, 17.34], [-0.86, 1.83, 20.0], [-2.77, 3.69, 19.35], [-2.75, 5.52, 6.73], [-0.91, 3.68, 6.73], [-0.92, 5.52, 8.9], [-2.75, 3.68, 9.65], [-0.92, 0.0, 11.2], [-2.75, 5.52, 12.0], [-2.75, 0.0, 14.14], [-0.92, 5.52, 14.14], [-0.92, 3.7, 16.26], [-2.74, 5.52, 17.06], [-0.91, 5.49, 18.6], [-2.71, -0.06, 19.45], [-21.07, -1.85, 6.73], [-19.23, 3.68, 6.73], [-19.24, -1.84, 8.9], [-21.07, 3.68, 9.65], [-19.23, 0.0, 11.2], [-21.07, -1.84, 12.0], [-21.07, 0.0, 14.14], [-19.23, -1.84, 14.14], [-19.23, 3.7, 16.26], [-21.2, -1.85, 17.22], [-19.24, -1.87, 18.53], [-21.02, -0.01, 19.27], [-21.07, 1.84, 6.73], [-19.23, 0.0, 6.73], [-19.24, 1.84, 8.9], [-21.07, -0.0, 9.65], [-19.23, 3.68, 11.2], [-21.07, 1.84, 12.0], [-21.07, 3.68, 14.14], [-19.23, 1.84, 14.14], [-19.23, -0.04, 16.27], [-21.05, 1.82, 17.03], [-19.23, 1.82, 18.57], [-21.04, 3.65, 19.27], [-10.72, 0.24, 31.72], [-12.52, -1.26, 31.74], [-14.61, 4.35, 31.24], [-10.23, 2.57, 31.3], [-15.66, 1.57, 31.29], [-17.31, -0.74, 30.74], [-12.8, 1.35, 30.74], [-14.61, -0.52, 30.81], [-12.15, 3.93, 30.81], [-15.92, 3.27, 29.56], [-10.46, 0.48, 29.34], [-12.64, -1.3, 28.97], [-15.46, -1.75, 28.9], [-13.51, 3.33, 28.9], [-15.14, 1.01, 28.56], [-10.72, 3.21, 28.57], [-12.49, 1.25, 28.27], [-10.04, -1.63, 28.27], [-13.97, 4.93, 27.13], [-15.86, 3.34, 27.09], [-10.66, 0.33, 26.63], [-13.51, -0.1, 26.58], [-11.57, 4.99, 26.58], [-13.14, 2.7, 26.12], [-16.09, -1.33, 26.19], [-10.54, 2.86, 25.94], [-15.55, 1.19, 26.13], [-11.98, -0.68, 24.73], [-13.91, -2.21, 24.67], [-15.99, 3.27, 24.15], [-11.42, 1.59, 24.05], [-16.95, 0.54, 24.26], [-11.31, 4.39, 23.89], [-14.1, 0.84, 24.12], [-16.04, -1.63, 23.73], [-13.43, 3.09, 23.48], [-9.83, 0.72, 22.24], [-11.67, -0.83, 22.06], [-14.12, -2.22, 21.8], [-16.94, -2.72, 21.78], [-14.85, 2.41, 21.59], [-16.13, -0.02, 21.76], [-12.02, 1.78, 21.07], [-13.77, 0.22, 21.93], [-11.89, 4.2, 21.49], [-18.05, 1.47, 31.72], [-19.84, -0.03, 31.74], [-21.94, -1.78, 31.24], [-17.56, 3.8, 31.3], [-1.01, 6.48, 31.29], [-2.66, 4.17, 30.74], [-20.13, 2.58, 30.74], [-21.94, 0.7, 30.81], [-19.47, -2.21, 30.81], [-1.27, 0.82, 29.56], [-17.79, 1.7, 29.34], [-19.96, -0.07, 28.97], [-0.81, 3.16, 28.9], [-20.84, -2.8, 28.9], [-0.48, 5.92, 28.56], [-18.05, -2.93, 28.57], [-19.81, 2.47, 28.27], [-17.37, -0.4, 28.27], [-21.29, -1.21, 27.13], [-1.2, 0.88, 27.09], [-17.99, 1.56, 26.63], [-20.83, 1.13, 26.58], [-18.9, -1.15, 26.58], [-20.55, 3.91, 26.16], [-1.43, 3.6, 26.18], [-17.88, 4.1, 25.98], [-0.79, 6.15, 26.01], [-19.34, 0.44, 24.7], [-21.23, -1.1, 24.71], [-1.4, 0.79, 24.29], [-18.8, 2.76, 24.25], [-2.25, 5.43, 24.23], [-18.62, -1.79, 23.84], [-21.37, 1.66, 23.85], [-1.32, 3.27, 23.67], [-20.78, -3.22, 23.68], [-17.25, 2.19, 22.25], [-19.08, 0.51, 22.12], [-21.47, -1.07, 21.9], [-2.4, 2.03, 21.86], [-0.32, -0.04, 21.86], [-1.49, 4.77, 21.63], [-19.41, 3.37, 21.68], [-21.11, 1.61, 21.4], [-19.12, -1.7, 21.06], [-3.39, 6.38, 31.72], [-5.19, 4.88, 31.74], [-7.29, 3.12, 31.24], [-2.91, 1.34, 31.3], [-8.34, 0.34, 31.29], [-9.98, 5.4, 30.74], [-5.47, 0.12, 30.74], [-7.28, 5.61, 30.81], [-4.82, 2.7, 30.81], [-8.6, 2.04, 29.56], [-3.14, 6.61, 29.34], [-5.31, 4.84, 28.97], [-8.14, 4.39, 28.9], [-6.18, 2.11, 28.9], [-7.81, -0.21, 28.56], [-3.39, 1.98, 28.57], [-5.16, 0.02, 28.27], [-2.72, 4.51, 28.27], [-6.64, 3.7, 27.13], [-8.53, 2.11, 27.09], [-3.34, 6.47, 26.63], [-6.18, 6.04, 26.58], [-4.25, 3.76, 26.58], [-5.88, 1.43, 26.17], [-8.76, 4.83, 26.19], [-3.24, 1.63, 26.03], [-8.11, 0.0, 25.99], [-4.67, 5.34, 24.73], [-6.54, 3.79, 24.76], [-8.5, 1.82, 24.21], [-4.17, 0.29, 24.24], [-9.58, -0.76, 24.17], [-3.91, 3.07, 23.92], [-6.72, -0.83, 23.82], [-8.67, 4.42, 23.71], [-6.11, 1.65, 23.54], [-2.65, 6.94, 22.33], [-4.41, 5.21, 22.19], [-6.9, 3.65, 22.06], [-9.73, 3.08, 22.0], [-7.6, 0.98, 21.53], [-8.9, 5.73, 21.43], [-4.83, 0.53, 21.58], [-6.54, 6.01, 21.45], [-4.6, 2.9, 21.42]], "largest_force_eV_per_A": 0.053}, "notes_on_the_results": {"warnings": ["The joined cell has rearranged, moving an atom of Si in ZrSi₂ by 1.4 Å, and another search could end elsewhere.", "Alone, the slab of ZrSi₂ has rearranged, moving an atom of Si by 1.8 Å, much as in the joined cell. Its bare levels are that slab's, and the work is measured against it."]}, "run_times": ["structure search with the learned potential PET-MAD and D3 (279 atoms): 633 s on 16 vCPUs (AMD EPYC).", "r²SCAN+rVV10 relaxation of a slab in our DFT code, 7 runs (135 to 279 atoms): 108 to 1,323 s each on 16 vCPUs (AMD EPYC, Intel Xeon).", "r²SCAN+rVV10 single point of a slab in our DFT code, 3 runs (279 atoms): 409 to 658 s each on 60 vCPUs (AMD EPYC, Intel Xeon).", "r²SCAN+rVV10 single point of a slab in our DFT code, 4 runs (135 to 144 atoms): 94 to 351 s each on 16 vCPUs (AMD EPYC, Intel Xeon)."]}